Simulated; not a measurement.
{"formula": "BiSb3Te6", "space_group": "R-3m", "property": "point defect", "of": {"defect": "interstitial H"}, "method": {"name": "DD-RSH-CAM supercell at one k-point, with the atoms held where r²SCAN+rVV10 left them after a search in PBEsol, and corrected for its size", "program": "VASP 6.6.1, with our DFT code for the band gap and the permittivities, and pydefect 0.10.1 for the correction", "known_error": "Hydrogen's levels were 0.13 eV from measured ones on average in eight semiconductors."}, "notes": ["Those differ slightly, which adds to the error of any difference between the runs, and can by itself fail a check.", "Charges from +1 to −1 were calculated, in a supercell of 60 atoms whose images lie 11.5 Å apart. There, at one mean-value k-point, away from Γ, VASP relaxed eleven defect structures with PBEsol, and then, with r²SCAN+rVV10, the best at each charge that the defect held. A relaxation stops, often at its first step in the second functional, once it is predicted to gain under 4 meV more in the first or 8 meV in the second, and that gain is counted. One that runs out of steps may have up to 50 meV left. The size correction (after Kumagai and Oba) uses a static permittivity of 26 to 154 by axis, from our DFT code's perturbation theory with r²SCAN. That functional gives this crystal a direct gap of only 0.39 eV, so the permittivity is a rough one, from a coarse k-mesh that avoids the points of high symmetry.", "Only its likeliest places were calculated, so a lower one may have been missed. Only the nearest neighbours are listed, so longer bonds may be left out.", "The remaining notes are on the crystal's structure and ground state.", "The ground state's band edges weren't searched for again with spin–orbit coupling, so its gap with that may be too wide. The ground state's two gaps alone don't show whether spin–orbit coupling has inverted the bands.", "Without spin–orbit coupling, the gap in r²SCAN+rVV10 of a compound of Pb, Bi or Po can be far wider than the real one, as it is in PbTe and Bi₂Te₃.", "With spin–orbit coupling a gap in r²SCAN+rVV10 is usually too narrow, unless the bands are inverted, so it needn't be nearer the real one than the gap without."], "caution": "Some of these results are doubtful; see the notes after them.", "values": {"host_band_gap_eV": 0.38, "stable_charges": [1, -1], "further_charges_may_be_stable": true, "transition_levels": [{"charges": "+1/-1", "above_valence_band_eV": 0.3, "below_conduction_band_eV": 0.08}]}, "structure": {"cell": {"a": 8.628, "c": 31.106}, "sites": [["Bi", "6c", 0, 0, 0.3984], ["Sb", "18h", 0.1659, 0.8341, 0.9363], ["Te", "3a", 0, 0, 0], ["Te", "6c", 0, 0, 0.2162], ["Te", "9e", 0.5, 0, 0], ["Te", "18h", 0.1621, 0.8379, 0.1192]], "relaxed_in": "r²SCAN+rVV10", "starting_structure": "an ordered model of a disordered alloy, made by putting other elements into a structure from the Materials Project or the Crystallography Open Database and relaxing it with the learned potential PET-OMat"}, "ground_state": {"method": "r²SCAN+rVV10", "program": "our DFT code", "energy_above_hull_meV_per_atom": 0, "magnetic_order": "none"}, "notes_on_the_results": {"notes": ["VASP then ran DD-RSH-CAM on three of the defect's structures and on the perfect cell, with the atoms held. Those are the states that were stable in r²SCAN or might become so, and the hybrid hasn't tested any other charge. The valence-band top is the perfect cell's highest level, moved by r²SCAN's step from its k-point to the true top, and the gap of 0.4 eV is DD-RSH-CAM's by our DFT code. These values leave out spin–orbit coupling, which narrows the ground state's gap by 0.20 eV. DD-RSH-CAM's share of exact exchange falls from 100% at short range to 3% at long range, which is the inverse of the crystal's electronic permittivity, and is half way between at 0.4 Å.", "As the Fermi level rises through the gap, the defect's charge goes from +1 to −1. (+1/−1) lies 0.30 eV above the valence-band top and 0.08 eV below the conduction-band bottom. It takes more than one electron at once, but there the charge 0 lies 0.08 eV higher by a hydrogen-like estimate, so near that a negative U isn't shown.", "Counting from the valence-band top, the study from r²SCAN+rVV10's energies, in HSE06's gap of 0.5 eV, has (+1/−1) at 0.41 eV. That puts (+1/−1) 0.12 eV below HSE06's conduction-band bottom.", "At a charge of +1, it has 2 Te at 1.91 to 1.97 Å. At a charge of −1, it has 1 Sb at 1.78 Å.", "The level (+1/−1) lies so near the conduction-band bottom that the charge −1 may not be stable."]}, "run_times": {"this_property": ["Our DFT code, r²SCAN DFPT permittivity and Born charges with their ground state (20 atoms, 108 k-points, 108-point k-mesh for the density and further k-points of its own for the field's response): 7.5 min on 16 vCPUs (AMD EPYC).", "Our DFT code, RPA@r²SCAN dielectric matrix at one q-point with its ground state (20 atoms, 1 k-point, 2,789 empty bands, 100 eV screening cutoff): 64 s on 16 vCPUs (AMD EPYC).", "Our DFT code, DD-RSH-CAM single point (20 atoms, 25 k-points): 2.9 min on 16 vCPUs (AMD EPYC).", "Our DFT code, DD-RSH-CAM's screened stand-in single point with band energies (20 atoms, 25 k-points, bands at 5 k-points): 3.5 min on 32 vCPUs (AMD EPYC).", "Our DFT code, r²SCAN single point (20 atoms, 16 k-points): 11 s on 4 vCPUs (AMD EPYC).", "Our DFT code, r²SCAN single point (20 atoms, 108 k-points): 8 s on 16 vCPUs (AMD EPYC).", "Our DFT code, r²SCAN single point with band energies, 3 runs (20 atoms, 49 k-points): from 10 s (bands at 14 k-points) to 16 s (bands at 39 k-points) on 16 vCPUs (AMD EPYC), summing to 37 s.", "Our DFT code, r²SCAN single point with band energies (20 atoms, 36 k-points, bands at 4 k-points): 14 s on 4 vCPUs (AMD EPYC).", "Our DFT code, HSE06 single point with band energies (20 atoms, 25 k-points, bands at 5 k-points): 3.6 min on 32 vCPUs (AMD EPYC).", "Our DFT code, r²SCAN DFPT permittivity and Born charges with their ground state (20 atoms, 16 k-points): 5.5 min on 16 vCPUs (AMD EPYC).", "Our DFT code, r²SCAN DFPT Γ-point phonons with their ground state (20 atoms, 16 k-points): 32 min on 16 vCPUs (AMD EPYC).", "pydefect, finite-size charge corrections, 13 runs: 2 to 3 s each on 4 vCPUs, summing to 30 s.", "Its runs, timed or not, include those on the perfect crystal, and the semilocal search for the defect's structures."]}}